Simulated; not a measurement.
{"formula": "Sb2S3", "space_group": "Pnma", "property": "the electronic permittivity and Born charges in a chosen functional, on the same structure", "method": {"name": "the electrons' response, starting from the crystal as relaxed in r²SCAN+rVV10", "program": "our DFT code", "settings": {"functional": "r2scan"}, "run_in": "r²SCAN", "as_run": ["Our DFT code calculated the response to a field by perturbation theory in r²SCAN, on the structure from r²SCAN+rVV10."], "by_quantity": ["birefringence: r²SCAN, on the structure from r²SCAN+rVV10, of the electrons alone, at long wavelengths; in size", "electronic permittivity: r²SCAN, on the structure from r²SCAN+rVV10", "refractive index: r²SCAN, on the structure from r²SCAN+rVV10, of the electrons alone, at long wavelengths"], "in_general": "Perturbation theory in the chosen functional, with no U, gives the electrons' response to a uniform field, with local fields and exchange and correlation. The structure and magnetic order stay the ground state's, so a difference between functionals is the electrons' alone. Against about 20 crystals' measurements, the mean permittivity in PBEsol was typically 10% high, in r²SCAN 4% high and in HSE06 2% off, more at narrow gaps. Our DFT code, or in a repeat VASP, gives the permittivity and the Born charges, and our own scripts impose the crystal's symmetry and the charges' sum rule, and take square roots for the indices."}, "notes": ["Our DFT code calculated the response to a field by perturbation theory in r²SCAN, on the structure from r²SCAN+rVV10."], "structure": {"cell": {"a": 11.479, "b": 3.842, "c": 11.214}, "sites": [["Sb", "4c", 0.0289, 0.25, 0.1732], ["Sb", "4c", 0.3526, 0.25, 0.965], ["S", "4c", 0.0496, 0.25, 0.6223], ["S", "4c", 0.2046, 0.25, 0.3091], ["S", "4c", 0.376, 0.25, 0.5608]], "relaxed_in": "r²SCAN+rVV10", "starting_structure": "a measured one from the Crystallography Open Database"}, "values": {"electronic_permittivity_in_r²SCAN": 11.16, "refractive_index_in_r²SCAN": 3.341, "birefringence_in_r²SCAN": 0.909}, "notes_on_the_results": {"notes": ["Electronic permittivity ε∞, with the ions held: 7.73 along a, 13.61 along b and 12.14 along c, with a mean of 11.16. Well below the gap and above the vibrations, the mean gives a refractive index of 3.341, and the birefringence is 0.909.", "Born charges in e, as means over directions: Sb1 +4.43 (principal values +1.77, +5.19 and +6.32), Sb2 +4.48 (principal values +2.60, +4.05 and +6.79), S1 −3.06 (principal values −3.82, −3.78 and −1.58), S2 −2.75 (principal values −3.71, −3.42 and −1.12), S3 −3.10 (principal values −4.45, −3.57 and −1.27)."]}, "run_times": {"this_calculation": ["Our DFT code, r²SCAN single point (20 atoms, 32 k-points): 19 s on 4 vCPUs (Intel Xeon).", "Our DFT code, r²SCAN DFPT permittivity and Born charges with their ground state (20 atoms, 32 k-points, 160-point k-mesh for the field's response in a reduced basis): 21 min on 16 vCPUs (Intel Xeon).", "Together these used 5.5 vCPU-hours."]}}